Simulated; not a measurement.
{"formula": "Y8AsP3Se4", "space_group": "R-3m", "property": "plasma frequency and Fermi velocity", "method": {"name": "r²SCAN", "program": "The DFT code and BoltzTraP2 26.3.1", "known_error": "In our tests on 28 metals, its plasma frequencies missed the measured ones by 13% in the median and were mostly too high, most of all in the magnets Fe and FeSn, at 1.7 and 2.6 times the measured."}, "notes": ["BoltzTraP2 interpolated the bands from 3281 irreducible k-points. The sums over the Fermi surface are at 300 K, without spin–orbit coupling. The plasma frequency is Drude's, unscreened. All electrons are taken to have one mean free path λ, which isn't calculated. Correlations that make electrons heavier are left out."], "structure": {"cell": {"a": 8.084, "c": 20.109}, "sites": [["Y", "6c", 0, 0, 0.2575], ["Y", "18h", 0.164, 0.836, 0.5898], ["As", "3a", 0, 0, 0], ["P", "9e", 0.5, 0, 0], ["Se", "3b", 0, 0, 0.5], ["Se", "9d", 0.5, 0, 0.5]], "relaxed_in": "r²SCAN", "starting_structure": "a calculated one from the Alexandria database"}, "values": {"plasma_frequency_eV": 4.21, "rms_fermi_velocity_1e5_m_per_s": 6.86, "resistivity_times_mean_free_path_1e-16_ohm_m2": 19.9, "lowest_plasma_frequency_eV": 3.54, "highest_plasma_frequency_eV": 4.5, "resistivity_times_mean_free_path_along_best_axis_1e-16_ohm_m2": 17.5, "resistivity_times_mean_free_path_along_worst_axis_1e-16_ohm_m2": 27.5}, "ground_state": {"method": "r²SCAN", "program": "dft", "energy_above_hull_meV_per_atom": 1, "magnetic_order": "none"}, "notes_on_the_results": {"notes": ["The plasma frequency is 4.50 eV in the ab plane and 3.54 along c, with a root mean square of 4.21. On their own k-mesh, these sums have 0.34 states per eV and atom at the Fermi level.", "The resistivity times λ is 17.5 × 10⁻¹⁶ Ω m² in the ab plane and 27.5 along c, with a harmonic mean of 19.9."]}, "run_times": {"this_property": ["r²SCAN single point with band energies, 13 runs (16 atoms, 5×5×5 k-mesh): from 12 s (bands at 32 k-points) to 85 s (bands at 1,094 k-points) on 16 vCPUs (AMD EPYC), summing to 9.0 min.", "BoltzTraP2, band interpolation and Boltzmann transport, 5 runs (16 atoms, 6 bands): from 4 s (32 irreducible k-points) to 10 s (1,156 irreducible k-points) on 4 vCPUs (AMD EPYC), summing to 28 s.", "BoltzTraP2, band interpolation and Boltzmann transport (16 atoms, 6 bands, 3,281 irreducible k-points): 40 s on 32 vCPUs (AMD EPYC).", "Together these used 2.8 vCPU-hours."]}}